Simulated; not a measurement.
{"formula": "LiCaAlF6", "space_group": "P-31c", "property": "the elastic constants, and the bulk, shear and Young's moduli, in HSE06+D3", "method": {"name": "small strains in HSE06, starting from the crystal as relaxed in HSE06+D3", "program": "dft", "run_in": "HSE06+D3", "as_run": ["The DFT code strained the relaxed crystal in HSE06+D3. Its stresses are corrected for a coarse k-mesh by runs of r²SCAN+rVV10."], "in_general": "The crystal is relaxed in HSE06, with D3 dispersion if its ground state is in HSE06+D3 or has layers, chains or molecules, and strained slightly along each independent direction, in its magnetic order. Each cell's atoms are relaxed on a coarse k-mesh, and r²SCAN's change of stress on a fine one corrects for that, except in magnetic, correlated or nearly gapless insulators. The moduli are Hill's means at 0 K. The DFT code relaxes the crystal and each strained cell's atoms, and gives the stresses. Our own scripts combine them and fit the constants."}, "notes": ["The DFT code strained the relaxed crystal in HSE06+D3. Its stresses are corrected for a coarse k-mesh by runs of r²SCAN+rVV10."], "structure": {"cell": {"a": 4.969, "c": 9.606}, "sites": [["Li", "2c", "1/3", "2/3", 0.25], ["Ca", "2b", 0, 0, 0], ["Al", "2d", "2/3", "1/3", 0.25], ["F", "12i", 0.0281, 0.3759, 0.6431]], "relaxed_in": "HSE06+D3", "starting_structure": "a measured one from the Crystallography Open Database"}, "values": {"bulk_modulus_in_HSE06+D3_in_GPa": 76, "shear_modulus_in_HSE06+D3_in_GPa": 40, "Young's_modulus_in_HSE06+D3_in_GPa": 102}, "notes_on_the_results": {"notes": ["Elastic constants in GPa (atoms relaxed under strains of about 1%, x along a and y in the plane of a and b): C₁₁ = 127, C₁₂ = 47.0, C₁₃ = 54.9, C₃₃ = 115, C₄₄ = 54.5, C₁₅ = 20.0.", "A polycrystal, by Hill's mean: bulk modulus 75.9 GPa, shear modulus 40.0 GPa, Young's modulus 102 GPa, Poisson's ratio 0.28.", "Held at the hybrid's lattice and not its own, and with its atoms relaxed, r²SCAN+rVV10 gives a bulk modulus of 77.1 GPa and a shear modulus of 39.7 GPa."]}, "run_times": {"this_calculation": ["r²SCAN+rVV10 relaxation in a fixed cell for the elastic constants, 5 runs (18 atoms, 108 k-points): from 7 s (3 steps) to 58 s (4 steps) on 16 vCPUs, summing to 1.8 min.", "HSE06+D3 relaxation in a fixed cell for the elastic constants, 4 runs (18 atoms, 32 k-points): from 15 s to 23 s (both of those: 2 steps) on 16 vCPUs, summing to 74 s.", "r²SCAN+rVV10 single point for the elastic constants, 4 runs (18 atoms, 32 k-points): 9 to 11 s each on 4 vCPUs (Intel Xeon), summing to 40 s.", "r²SCAN+rVV10 single point for the elastic constants, 4 runs (18 atoms, 108 k-points): 3 to 4 s each on 16 vCPUs (AMD EPYC), summing to 14 s.", "Together these used 55 vCPU-minutes."]}}